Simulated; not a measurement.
{"title": "H• breaking the Ge–Ge back bond of (*Ge)₂GeH₂, on Ge(111), with one H on each top Ge atom (after 1 H₂)", "sort": "a radical's attack on a back bond", "process": "chemical etching, by neutral molecules or atoms in a vacuum, with no ions, light or solvent", "equation": "(*Ge)₂GeH₂ + H(g) → (*Ge)GeH₃ + *Ge•", "notation": "A star marks an atom that is bound to the rest of the solid, a dot a dangling bond, and (g) one molecule or atom in the gas.", "surface": "Ge(111), with one H on each top Ge atom. The surface had already been through (*Ge)₃GeH + H₂(g) → (*Ge)₂GeH₂ + *GeH. Each earlier step gave the lowest such product that a search found, whatever its barrier.", "molecules": ["H, hydrogen atom"], "series": [{"series": "A radical breaks one of a surface atom's bonds (the etchant: H; the atom's end groups: H₂; the atom's bonds to the solid: 2; the atom that the radical attacks: the reacting one; the earlier steps: 1 × H₂; the kind of bond: one to the solid)", "what_changes": "the surface and its site, and where an atom has unlike bonds the one that breaks", "here": "Ge(111), with one H on each top Ge atom; site 1; (*Ge)₂GeH₂; bond to *Ge (a back bond)"}, {"series": "A radical breaks one of a surface atom's bonds (the etchant: H; the surface: Ge(111), with one H on each top Ge atom; the site: 1; the atom's end groups at first: H; the atom that the radical attacks: the reacting one; the kind of bond: one to the solid; the earlier steps' gas: H₂)", "what_changes": "the number of earlier steps on that atom", "here": "1, (*Ge)₂GeH₂, bond to *Ge (a back bond)"}], "method": {"slab": "The slab was cut from the bulk crystal, with 3 bilayers and an H-capped back. The lowest bilayer and its H are held. For this record DFT relaxed all but the 27 held atoms of the slab's 74 (Ge₅₄H₂₀), in a periodic cell of 12.00 by 12.00 Å at 120° (1.25 nm²) that is 25 Å high. The cell's sides and the held atoms' places were set beforehand, with our DFT code, another plane-wave PAW code.", "dft": "Plane-wave PAW DFT in VASP 6.6.1, with a cutoff of 500 eV, a 2×2 mesh of k-points shifted from Γ by 0.5 and 0.5 of a step, Gaussian smearing of 0.01 eV and a dipole correction. Each gas is one molecule in a box, at the same cutoff. The PAW datasets are VASP's Ge_GW, Ge_d and H_GW, whose projectors are applied in real space on slabs. Of an element's two, the one with the d shell as valence is for its atoms in the bonds that the search named, those that leave, those bound to N, O or F before the step, and a gas's. Structures were converged on r²SCAN+rVV10's own forces, to 0.03 eV/Å unless a doubt says otherwise, by our optimiser, in which a learned potential only chooses the next point. Each energy is then a single point from a fresh start, with its total moment held at a whole number. Where a closed shell on a slab had orbitals that polarise easily, or a narrow gap, a start with opposed moments was tried too, and a triplet if that won, if the gap was narrow or, in r²SCAN+rVV10, if one atom had filled and empty levels close together. A molecule with a small gap was tried at other total moments. Other methods began from r²SCAN+rVV10's moments, and on a slab kept an open shell's total. The lowest state is given, and that search can miss a lower one. The values in HSE06-D3(BJ), rev-vdW-DF2 and RPBE are such single points on r²SCAN+rVV10's structures, and not those methods' own minima or saddles. RPBE has no dispersion term, so can put a state that dispersion binds, as it does a large adsorbed molecule, far too high. Short launches in RPBE start each run, seed its spins, and print the charges of r²SCAN+rVV10's orbitals, which they then hold still. Their energies and forces, of which VASP can warn, aren't used. HSE06's exact exchange is on VASP's coarser grid (PRECFOCK = Fast), which by an estimate puts about 1% of such cases off by 0.02 to 0.05 eV, or over 10% of a small value.", "search": "Paths were searched with the potential PET-MAD (PET-MAD-S 1.6, learned from r²SCAN without spin), with D3(BJ) added. From 2 choices of reacting atoms it relaxed 80 poses with the bonds half made, tried to climb from 16 of them to saddles, and drove the bonds from 10 other starts, and found 7 paths, repeats included. The lowest paths, if any, were then tried in DFT. A lower path, or another reaction altogether, may exist. Any barrier between the gas and the path's start wasn't searched for in DFT. Beside those counts, a second search from 35 new starts, with another learned potential, offered DFT one further path. Paths that begin after some other reaction were refused. That was so for 2 of the first search's tries, so another reaction may come first. The lowest product was also sought by a second search, from new starts. Products with no other broken bond were also sought from every side of the bond. The searches for paths gave DFT none of this step. In a further try DFT led the etchant to the bond along 5 open lines, which PET-MAD had helped to choose. On a line, one of the etchant's atoms was held near points 0.2 Å apart while the rest relaxed roughly, and was then let go. Saddles were sought freely from the humps of any line that ended as asked. Of 5 starts, 5 gave the step's new bonds with no other change, and none took the etchant to another atom or bond. The path that is given came from that try.", "zero_point_terms": "They are harmonic, from the vibrations of 11 atoms at and around the reacting bonds, with all the others held. DFT's are from central differences of 0.03 Å, which soften the turning of an X–H, so that a free H₂'s or HF's reads up to about 200i cm⁻¹. "}, "known_errors": ["For five abstractions of H from silanes and germane by H or Br atoms in the gas, whose measured activation energies are 0.03 to 0.22 eV, r²SCAN+rVV10 and HSE06-D3(BJ) gave no barrier, and CCSD(T) on r²SCAN+rVV10's paths was 67% too low, so all missed our mark. The highest step of one atom's removal didn't predict the measured activation energies of eight whole etches of Si and SiO₂, and missed our mark. Three of those, all by halogens or their atoms, had a stage for which no path to a stable product was found, and the other five were off by 0.8 eV on average (about 80%). These checks, and any counts of repeated searches, are from calculations in our DFT code, another code. The quickest 26 of 28 steps that were searched afresh in both codes had the same sort of outcome, though in one a search found only a part of the path. Their r²SCAN+rVV10 barriers and other energies differed by a mean 0.018 eV (under 2%), and by at most 0.05 eV but for two reaction energies (0.13 and 0.28 eV), whose searches probably found different products. The other 2 weren't compared.", "In a random 44 steps with a whole barrier, a harder search from another seed moved that by a mean 0.04 eV (3%), and lowered no highest saddle by over 0.05 eV, but in two it found only a barrier 0.3 or 0.5 eV (5 or 48%) higher. Of eight with a partial or stray path, it lowered one by 1.05 eV (75% of those barriers' mean). Of 11 with no barrier, it gave a saddle in one. ", "Energies are electronic ones, extrapolated to no smearing, with no zero-point, thermal or entropy terms and no spin–orbit coupling. They hold for this slab and coverage, and the slab's size wasn't varied for this case.", "A surface that earlier steps prepared may not be in its lowest form. "], "doubts": ["Semilocal DFT spreads an unpaired electron too widely, which usually lowers a radical's barriers, and can remove them."], "reacting_bonds": {"mechanism_searched": "The radical binds to the reacting Ge atom, and the bond parts. An attack on the bond's other atom is another step.", "site_and_mechanism": "directly", "bonds_to_form": ["Ge46–H75"], "bonds_to_break": ["Ge46–Ge39"]}, "outcome": "No barrier was found along this path. DFT followed it to the reacted state. It starts 0.06 eV below the reactants apart, with the gas's nearest atom 2.8 Å from one of the surface's. The etchant was led in along one line, and was let go 1.9 Å from the atom at which it was aimed. From any point to a later one the energy rose by no more than 0.01 eV. A free etchant may well be drawn to another atom first. The last earlier step costs about 1 eV or more in r²SCAN+rVV10, and the values here include the relief of any strain that it left.", "values": [{"quantity": "barrier from the path's start to its end", "definition": "No saddle was found, in r²SCAN+rVV10. The other methods didn't test that.", "eV": {"r²SCAN+rVV10": 0.0}}, {"quantity": "reaction energy", "definition": "The energy of the path's end less that of the reactants apart. It's negative where the step releases energy. The product is the minimum in which this path ends, and may not be the lowest.", "eV": {"r²SCAN+rVV10": -1.33, "HSE06-D3(BJ)": -1.24, "rev-vdW-DF2": -1.48, "RPBE": -1.33}, "agreement": "The slab's 3 methods with dispersion agree on the sign, and span 0.24 eV, or 18% of r²SCAN+rVV10's value. RPBE, without dispersion, has the same sign as r²SCAN+rVV10.", "zero_point_term_to_add_eV": {"r²SCAN+rVV10": 0.19}}], "notes": ["A separate search over sites and conformers found no product of this equation alone that lies more than 0.05 eV below this path's."], "states": {"about": "All of these are r²SCAN+rVV10's, unless a key names another method. An atom's number is its place in the cell, and a bonded neighbour is any atom within about 1.3 times the sum of the covalent radii, which at a saddle can be a mere contact. Energies count from the surface before the step, with any arriving gas far away. Stiff vibrations are the harmonic ones above 1300 cm⁻¹, of the atoms around the reacting bonds alone. An atom's moment is that within its Voronoi cell. A slab's gap and edges are those of the whole thin slab at its k-points, surface states and underside included, so they aren't the material's own. Those points omit Γ, so they can overstate even the slab's gap, and serve only to compare states. The dipole is the whole cell's, and is positive where its positive end is on top. Bader's charges are left out where their basins were doubtful, and on a slab with covalent bonds between like atoms, where their signs can mislead. Hirshfeld's are on another scale, and are usually several times smaller. ", "in_order": [{"state": "the surface before the step", "is": "a minimum", "lengths_Å": {"Ge46–Ge39": 2.45}, "stiff_vibrations_per_cm": [2016, 2061, 2068, 2071], "bonded_neighbours_Å": {"Ge39": "Ge54 2.43, Ge48 2.44, Ge46 2.45, Ge30 2.48", "Ge46": "H73 1.54, H64 1.55, Ge39 2.45, Ge37 2.45"}, "hirshfeld_charges_e": {"Ge39": 0.01, "Ge46": 0.12}, "gap_eV": {"r²SCAN+rVV10": 1.55, "HSE06-D3(BJ)": 1.88}, "band_edges_from_the_vacuum_eV": {"r²SCAN+rVV10": {"highest_filled": -4.74, "lowest_empty": -3.2}, "HSE06-D3(BJ)": {"highest_filled": -4.91, "lowest_empty": -3.03}}, "dipole_e_Å": -0.02}, {"state": "the arriving gas", "is": "an atom of H", "bonded_neighbours_Å": {"H75": "none"}, "hirshfeld_charges_e": {"H75": 0.0}, "moments_muB": {"molecule": 1.0, "H75": 1.0}}, {"state": "the path's start", "is": "no minimum, but the outer end of the line along which the etchant was led", "energy_eV": -0.06, "lengths_Å": {"Ge46–H75": 3.3, "Ge46–Ge39": 2.45}}, {"state": "the path's end", "is": "a minimum", "energy_eV": -1.33, "lengths_Å": {"Ge46–H75": 1.54, "Ge46–Ge39": 3.7}, "stiff_vibrations_per_cm": [2061, 2066, 2077, 2102, 2120], "bonded_neighbours_Å": {"Ge39": "Ge30 2.42, Ge48 2.43, Ge54 2.44", "Ge46": "H73 1.53, H64 1.53, H75 1.54, Ge37 2.46", "H75": "Ge46 1.54"}, "hirshfeld_charges_e": {"Ge39": 0.03, "Ge46": 0.17, "H75": -0.06}, "moments_muB": {"cell": 1.0, "Ge39": 0.47}, "gap_eV": {"r²SCAN+rVV10": 0.42, "HSE06-D3(BJ)": 0.74}, "dipole_e_Å": -0.03}]}, "structures": {"about": "Positions in Å of the reacting groups and the atoms that hold them, with the vacuum along +z. The minima and saddles are r²SCAN+rVV10's. The slab is periodic in its plane, so two bonded atoms may be printed a cell apart.", "the path's start": "Ge30 4.00 4.66 11.69; Ge37 1.93 8.03 14.17; Ge39 3.92 4.56 14.17; Ge46 3.33 6.53 15.50; Ge48 5.96 3.43 14.88; Ge54 1.93 3.35 14.85; H64 2.32 5.95 16.53; H73 4.45 7.17 16.34; H75 2.69 8.12 18.33", "the path's end": "Ge30 4.00 4.61 11.60; Ge37 1.93 8.09 14.24; Ge39 3.94 4.65 14.02; Ge46 3.20 7.50 16.26; Ge48 5.93 3.52 14.84; Ge54 1.96 3.49 14.83; H64 3.76 6.08 16.39; H73 4.31 8.51 16.55; H75 2.11 7.69 17.32"}, "run_times": ["search for the lowest product with the learned potential PET-MAD and D3(BJ), 2 runs (74 to 75 atoms): 158 to 265 s each on 16 vCPUs (AMD EPYC).", "r²SCAN+rVV10 relaxation in VASP, with the learned potential PET-MAD choosing the steps (72 atoms): 3,072 s on 16 vCPUs (AMD EPYC).", "r²SCAN+rVV10 relaxation in VASP, with the learned potential PET-MAD choosing the steps, 11 runs (72 to 75 atoms): 368 to 5,782 s each on 32 vCPUs (AMD EPYC, Intel Xeon).", "r²SCAN+rVV10 single point in VASP, after a rough start in RPBE, 15 runs (72 to 75 atoms): 276 to 1,383 s each on 32 vCPUs (AMD EPYC, Intel Xeon).", "r²SCAN+rVV10 relaxation of a molecule in VASP, with the learned potential PET-MAD choosing the steps, 2 runs (1 to 2 atoms): 75 to 103 s each on 8 vCPUs (AMD EPYC).", "r²SCAN+rVV10 single point of a molecule in VASP, after a rough start in RPBE, 2 runs (1 to 2 atoms): 89 to 146 s each on 8 vCPUs (AMD EPYC).", "relaxations with the learned potential PET-MAD and D3(BJ) (74 atoms): 86 s on 8 vCPUs (AMD EPYC).", "search for the step's paths with the learned potential PET-MAD and D3(BJ), 2 runs (75 atoms): 509 to 572 s each on 16 vCPUs (AMD EPYC, Intel Xeon).", "starts for a second search with the learned potential PET-MAD and D3(BJ), 2 runs (75 atoms): 96 to 172 s each on 8 vCPUs (AMD EPYC, Intel Xeon).", "searches for saddles and their ends with a learned potential, and not DFT, 2 runs (75 atoms): 9 to 57 s each on one shared H100.", "single points on a second search's paths with the learned potential PET-MAD and D3(BJ), 2 runs (75 atoms): 26 to 31 s each on 4 vCPUs (AMD EPYC, Intel Xeon).", "r²SCAN+rVV10 search for saddles and their ends in VASP, with the learned potential PET-MAD choosing the steps, 2 runs (75 atoms): 4,215 to 38,989 s each on 32 vCPUs (AMD EPYC, Intel Xeon).", "rev-vdW-DF2 single point of a molecule in VASP, after a rough start in RPBE (1 atoms): 72 s on 8 vCPUs (AMD EPYC).", "RPBE single point of a molecule in VASP, after a rough start in RPBE (1 atoms): 32 s on 8 vCPUs (Intel Xeon).", "HSE06-D3(BJ) single point of a molecule in VASP, after a rough start in RPBE (1 atoms): 55 s on 8 vCPUs (AMD EPYC).", "rev-vdW-DF2 single point in VASP, after a rough start in RPBE (74 atoms): 300 s on 16 vCPUs (AMD EPYC).", "RPBE single point in VASP, after a rough start in RPBE (74 atoms): 244 s on 16 vCPUs (AMD EPYC).", "HSE06-D3(BJ) single point in VASP, after a rough start in RPBE, 4 runs (74 to 75 atoms): 1,204 to 1,818 s each on 32 vCPUs (AMD EPYC).", "rev-vdW-DF2 single point in VASP, after a rough start in RPBE, 3 runs (75 atoms): 237 to 345 s each on 32 vCPUs (AMD EPYC, Intel Xeon).", "RPBE single point in VASP, after a rough start in RPBE, 3 runs (75 atoms): 299 to 371 s each on 32 vCPUs (AMD EPYC).", "r²SCAN+rVV10 force constants by finite differences in VASP, 6 runs (74 to 75 atoms): 3,028 to 13,729 s each on 32 vCPUs (AMD EPYC, Intel Xeon).", "r²SCAN+rVV10 force constants by finite differences in VASP (1 atoms): 307 s on 8 vCPUs (AMD EPYC).", "search for open lines to the bond with the learned potential PET-MAD and D3(BJ) (75 atoms): 169 s on 16 vCPUs (Intel Xeon).", "r²SCAN+rVV10 search for a direct attack in VASP, with the learned potential PET-MAD choosing the steps, 5 runs (75 atoms): 3,799 to 8,182 s each on 32 vCPUs (AMD EPYC, Intel Xeon).", "first guesses at the step's saddles with the learned potential PET-MAD and D3(BJ) (75 atoms): 224 s on 16 vCPUs (AMD EPYC).", "relaxations with a learned potential, and not DFT (75 atoms): 20 s on one shared H100.", "checks of the proposed structures with the learned potential PET-MAD and D3(BJ) (75 atoms): 14 s on 8 vCPUs (AMD EPYC).", "search for an intact product with the learned potential PET-MAD and D3(BJ) (75 atoms): 429 s on 16 vCPUs (AMD EPYC)."]}